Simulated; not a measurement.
{"formula": "Sr2SnO4", "space_group": "I4/mmm", "property": "point defect", "of": {"defect": "interstitial Sr"}, "method": {"name": "r²SCAN supercell at one k-point, searched from several starting structures in PBEsol, corrected for its size, and set against HSE06's band edges", "program": "VASP 6.6.1, with our DFT code for the band edges and the permittivity, and pydefect 0.10.1 for the correction", "known_error": "This sort of defect wasn't checked systematically, but donors' levels deeper than 0.1 eV were 0.4 eV from measured ones on average, and anion vacancies' 0.6 eV; formation energies were 0.5 eV off for Schottky and Frenkel pairs, nearly all in halides, and a like calculation of neutral oxygen vacancies was 0.8 eV off."}, "notes": ["Charges from +2 to 0 were calculated, in a supercell of 63 atoms whose images lie 10.7 Å apart. There, at one mean-value k-point, away from Γ, VASP relaxed six defect structures with PBEsol, and then, with r²SCAN, the best at each charge that the defect held. A relaxation stops, often at its first step in the second functional, once it is predicted to gain under 4 meV more in the first or 8 meV in the second, and that gain is counted. One that runs out of steps may have up to 50 meV left. The size correction (after Kumagai and Oba) uses a static permittivity of 12 to 28 by axis.", "Only its likeliest places were calculated, so a lower one may have been missed. Only the nearest neighbours are listed, so longer bonds may be left out. HSE06 often makes so wide a gap too narrow, by a few tenths of an eV or, in the widest, by over 2 eV, so levels may lie further from one edge or both than is given, and one just inside the true gap may be missed. The edges' error also passes into the formation energies of charged states, and of those with a shallow or localised carrier.", "The remaining notes are on the crystal's structure and ground state.", "The gap in r²SCAN is typically 20 to 30% too narrow, by our tests."], "caution": "Some of these results are doubtful; see the notes after them.", "values": {"host_band_gap_eV": 4.51, "stable_charges": [2, 1, 0], "further_charges_may_be_stable": true, "transition_levels": [{"charges": "+2/+1", "above_valence_band_eV": 4.46, "below_conduction_band_eV": 0.05, "kind": "shallow donor"}, {"charges": "+1/0", "above_valence_band_eV": 4.5, "below_conduction_band_eV": 0.01, "kind": "shallow donor"}], "formation_energy_with_fermi_level_at_valence_band_top_eV": {"+2": -2.12, "+1": 2.35, "0": 6.84}, "formation_energy_with_fermi_level_in_mid_gap_eV": 2.39, "growth_for_these_energies": {"favours_the_defect": "most", "chemical_potentials_from_elements_at_0_K_eV": {"Sr": -2.68}, "in_equilibrium_with": ["elemental Sn", "solid SrO from the Materials Project"]}, "opposite_growth": {"chemical_potentials_from_elements_at_0_K_eV": {"Sr": -4.91}, "in_equilibrium_with": ["O₂ gas at 1000 K and 1 bar", "solid Sr₃Sn₂O₇ from the Materials Project"], "adds_to_formation_energy_eV": 2.24}}, "structure": {"cell": {"a": 4.057, "c": 12.622}, "sites": [["Sr", "4e", 0, 0, 0.3537], ["Sn", "2a", 0, 0, 0], ["O", "4c", 0, 0.5, 0], ["O", "4e", 0, 0, 0.1633]], "relaxed_in": "r²SCAN", "starting_structure": "a calculated one from the Materials Project"}, "ground_state": {"method": "r²SCAN", "program": "our DFT code", "energy_above_hull_meV_per_atom": 6, "magnetic_order": "none"}, "notes_on_the_results": {"notes": ["Aligned by the mean electrostatic potential, HSE06's valence-band top lies 0.77 eV below r²SCAN's, and its conduction-band bottom 0.14 eV above r²SCAN's, whose gap is 3.60 eV with the supercell's settings. These values leave out spin–orbit coupling, which hardly changes the ground state's gap. Unless it is said below, a deep level stays put while those edges move, so its depth changes by that edge's shift.", "The level (+2/+1) is shallow: no deeper state of its electron was found by a search that began in PBEsol, and a hydrogen-like model with a calculated band mass of 0.37 free-electron masses binds it by roughly 0.046 eV. The level (+1/0) is shallow: no deeper state of its electron was found by a search that began in PBEsol, and a hydrogen-like model with a calculated band mass of 0.37 free-electron masses binds it by roughly 0.012 eV.", "At a charge of +2, it has 6 O at 2.47 to 2.56 Å and 4 Sr at 2.87 Å.", "From its element at 0 K, whatever else that would form, it costs 2.68 eV less.", "No run was made at a negative charge, since the search stops where PBEsol shows no level of the defect's own for more electrons, so such a state isn't ruled out.", "O₂ is taken as no richer than at 1000 K and 1 bar, and all else is at 0 K. With the Fermi level less than 1.06 eV above the valence-band top its energy is below zero, so it would form until it had pushed the Fermi level back.", "The remaining notes are on the crystal's structure and ground state.", "The crystal lies 6 meV per atom above another structure of this formula, one from the Materials Project in space group P4_2/ncm."]}, "run_times": {"this_property": ["Our DFT code, r²SCAN single point (7 atoms, 100 k-points): 3 s on 4 vCPUs (AMD EPYC).", "Our DFT code, HSE06 single point with band energies (7 atoms, 75 k-points, bands at 2 k-points): 16 s on 16 vCPUs (AMD EPYC).", "Our DFT code, r²SCAN single point with band energies (7 atoms, 243 k-points, bands at 4 k-points): 4 s on 4 vCPUs (AMD EPYC).", "Our DFT code, r²SCAN DFPT Γ-point phonons, permittivity and Born charges with their ground state (7 atoms, 100 k-points, further k-points of its own for the field's response): 16 s on 4 vCPUs (AMD EPYC).", "pydefect, finite-size charge corrections, 5 runs: 2 to 3 s each on 4 vCPUs (AMD EPYC), summing to 11 s.", "Its runs, timed or not, include those on the perfect crystal, and any on an element, but not those behind its hull of competing phases."]}}